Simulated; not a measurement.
{"formula": "CaNi2CuGa4", "space_group": "R-3m", "property": "optical response and colour of a metal", "method": {"name": "r²SCAN", "program": "dft", "known_error": "In our tests on 21 metals, its reflectance near 633 nm missed the measured one by 4 percentage points in the median, but by 19 to 28 in copper, TiN and AuAl₂, and in an earlier test by 38 in VN."}, "notes": ["The spectrum is that of independent particles, without local fields or spin–orbit coupling. The free electrons' damping isn't calculated, but taken as 0.1 eV. The transitions between bands are smeared by 0.1 eV, and their lifetimes, which would smooth peaks and dips, are left out.", "A reflectance is a flat surface's at normal incidence, and the colour is that of its mirror reflection in daylight. They and ε are means over polarisations. The film is free-standing and has that mean ε, and the sunlight is AM1.5G. The sphere is far smaller than the wavelength, and a value for a range is a mean over photon energy. The dip is the lowest clear local minimum from 390 to 750 nm, and its place is only rough.", "The lowest plasmon is taken as the first energy at which ε₁ rises through zero with an ε₂ under 2, or under 5 if that zero is sharp. The strongest peak of energy loss can lie far higher. Over 8 eV ε₁ often grazes zero, so the plasmon can be many eV wide, and another zero could have counted. Its energy hasn't been tested against measurement."], "structure": {"cell": {"a": 4.065, "c": 26.82}, "sites": [["Ca", "3a", 0, 0, 0], ["Ni", "6c", 0, 0, 0.2266], ["Cu", "3b", 0, 0, 0.5], ["Ga", "6c", 0, 0, 0.1297], ["Ga", "6c", 0, 0, 0.4064]], "relaxed_in": "r²SCAN", "starting_structure": "a calculated one from the Alexandria database"}, "values": {"unscreened_plasma_energy_of_free_electrons_eV": 5.76, "least_unscreened_plasma_energy_over_polarisations_eV": 3.09, "polarisation_of_plasmon_and_onset": "across c", "lowest_plasmon_eV": 13.92, "interband_onset_eV": null, "reflectance_percent": {"450 nm": 44, "550 nm": 50, "633 nm": 49, "650 nm": 51}, "permittivity_at_633_nm": {"ε1": -2.8, "ε2": 11}, "dip_in_reflectance": {"wavelength_nm": 490, "reflectance_percent": 42}, "interband_ε2": {"0.5 eV": 43, "0.75 eV": 31, "1 eV": 26, "1.25 eV": 22, "1.5 eV": 12, "2 eV": 11, "3 eV": 11, "5 eV": 11}, "plasmonic_quality_−ε1/ε2_at_633_nm": 0.26, "colour_CIELAB": {"L*": 75, "a*": 0, "b*": 4, "C*": 4}, "sunlight_absorbed_by_an_opaque_piece_percent": 37, "daylight_through_a_10_nm_film_percent": 37, "width_of_hyperbolic_range_eV": 0.0, "absorption_of_a_small_sphere_in_water_um2_per_um3": {"400 to 700 nm": 22, "700 to 1350 nm": 5.3}, "mean_interband_ε2_from_800_to_2500_nm": 25}, "ground_state": {"method": "r²SCAN", "program": "dft", "energy_above_hull_meV_per_atom": 101, "magnetic_order": "none"}, "notes_on_the_results": {"notes": ["The free electrons' plasma energy is 5.76 eV (6.7 across c and 3.1 along c). The plasmon is given for light polarised across c, where the crystal conducts best. That polarisation's ε₁ first rises through zero at 4.18 eV, but with an ε₂ of 7.3 that is too damped to count as a plasmon. The lowest zero that is sharp, or has little loss, is the plasmon at 13.92 eV.", "Up to 8 eV, the mean ε₂ of the transitions between bands has local peaks of 12 at 2.2 eV, 12 at 3.3 eV and 11 at 5.0 eV. For light polarised across c, the ε₂ of the transitions between bands is already over 1 at 0.3 eV, the lowest energy that is looked at, so no onset is given. A clear window, in which it stays under 1 just above the plasmon, is looked for only where the plasmon lies under 5 eV.", "Between 0.5 and 5 eV, a small sphere of it in water absorbs with its most prominent peak at 4.52 eV, where its cross-section for each volume is 48 μm² per μm³ and ε is 0.78 + 7.5i for the polarisation that absorbs most. The sphere's plasmon needs ε₁ near −3.5 and a small ε₂.", "From 2.29 eV to 3.46 eV, ε₁ is negative for one polarisation and positive for another, and that is the widest of several such stretches. But to count as hyperbolic it has to be larger in size than ε₂ in both, and no such range is 0.05 eV wide. Within that stretch it comes nearest at 2.41 eV, where ε is −4.1 + 11i across c and 2.3 + 6.1i along c."]}, "run_times": {"this_property": ["r²SCAN single point with independent-particle optics (8 atoms, 578 k-points, 289-point k-mesh for the optics, 114 bands, k·p interpolation between the k-points): 53 s on 4 vCPUs (AMD EPYC)."]}}